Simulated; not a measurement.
{"property": "formation energy and charge levels of a defect in a 2D semiconductor or insulator", "host": "monolayer HfSe₂ (1T)", "formula": "HfSe2", "defect": "Ta on a site of Hf", "symbol": "Ta_Hf", "series": ["Atoms on a site of Hf, in monolayer HfSe₂, with what is put in changing", "Monolayers with Ta on the site of a cation, with the host changing"], "method": "Plane-wave PAW DFT in our DFT code, on a free-standing monolayer that repeats only in its plane, with no symmetry and no vibrations. r²SCAN+rVV10 made 43 rough relaxations in a cell of 36 sites at one k-point, from different sites, remade bonds, random moves and net spins, and from the lowest neutral shapes among 120 relaxations in the learned potential PET-MAD and in another. r²SCAN+rVV10 relaxed the lowest few at each charge in the main cell of 108 sites at Γ, and HSE06, which has no dispersion here, relaxed the lowest few of those, and each charge's shape at the next. r²SCAN+rVV10 also tried HSE06's lowest. rev-vdW-DF2 relaxed only r²SCAN+rVV10's lowest, or failing that HSE06's. Each of these three functionals has its own lattice, which is held. Forces were brought under 0.025 eV/Å. The charges from −2 to +2 were tried. The screened hybrid is a single point on HSE06's structure. It is r²SCAN with a share of exact exchange that follows the sheet's calculated screening, from 8% at short range to 100% at long range. Spin–orbit coupling is only in the values that name it, which are single points with any moment along the normal. Each listed charge's lowest state in the main cell was tested by our DFT code's search for lower electronic states. A charged cell is corrected to a lone defect by our own form of the dielectric-slab correction (after Komsa and others, Phys. Rev. X 4, 031044), with r²SCAN+rVV10's static polarisabilities and the far atoms' potentials.", "lab_check_and_known_error": "This kind missed its lab check for levels, sites and ionisation energies, and passed it for the type of doping. The levels were measured by tunnelling in Mo and W dichalcogenides on substrates, while these sheets are free, and are themselves uncertain by 0.1 to 0.35 eV. With spin–orbit shifts added, HSE06's one-electron levels missed 21 measured depths by 0.30 eV on average (14% of the gap, against a mark of 10%), mostly by being shallower, and ordered 87% of clearly different pairs rightly. Its charge transition levels missed 12 by 0.29 eV (15%), the screened hybrid's by 0.27 (14%), and both ordered only 55% rightly. HSE06 had the measured type of doping in 24 of 26 cases, and the site, shape or spin in 10 of 14, some of them measured on thicker crystals, and two hosts' ionisation energies missed by 3% on average. Before doubtful measurements were set aside those were 25 of 29, 10 of 15 and, for three hosts, 6%. No formation energy was checked against a measurement. In r²SCAN+rVV10, and mostly in Mo and W dichalcogenides, a cell about twice as large moved formation energies and levels by 0.02 eV on average (under 1% of the mean energy or gap), though a shallow carrier's can move by 0.2. In that functional VASP repeated 49 formation energies to 0.02 eV on average (0.7% of their mean size), and 99 levels to under 0.01 eV (0.3% of the gap). In 59 cases from across this kind, a search with three times the starts found an HSE06 state that was over 0.1 eV lower (4% of a typical gap) at 10 of 195 charges, by up to 0.85 eV, though at none in a Mo or W dichalcogenide.", "definitions": "A defect counts as named while its guests stay near their sites and no other atom leaves its own by most of a bond. Other defects of the same atoms, such as swaps, weren't searched in full. Charge transition levels are thermodynamic, between the lowest shapes and spins found at each charge, and include the weakly screened energy of charging a sheet in vacuum. Of the band gaps, only the screened hybrid's and G₀W₀'s have that energy too, so a level just beyond another method's edge (a negative depth) can be inside a free sheet's gap. The screened hybrid's depths can be a few tenths of an eV too large, as its gap is mostly wider than G₀W₀'s and lacks spin–orbit coupling. A substrate or a dielectric would narrow the gap, and make donors and acceptors shallower. A carrier spreads over the cell if its mean weight on the outer half of the atoms is over 60% of that on all. A charge that is only such a carrier isn't counted, and a method that doesn't hold a charge has no value for its levels. A defect that is positive at mid-gap acts as a donor, and one that is negative as an acceptor, while a neutral one may still be a deep trap. There two charges are given where a level lies within 0.1 eV, and a neutral defect's spread carrier counts as given up. The screening length is 2π times the in-plane polarisability. One-electron levels are Kohn–Sham eigenvalues above that method's valence band, aligned by the far atoms with no charge correction. They're among the ten bands on either side of the last filled one, less those that spread over the cell. Without spin or spin–orbit coupling each holds two electrons. HSE06's solid reservoirs have r²SCAN+rVV10's cells, which are scaled to its own minimum unless they hold layers, chains or molecules. In a limit that is rich in one of the host's elements, the monolayer sets the other's, and no further compound is considered. A method in which the monolayer is unstable against its elements has no such limits. Heights count from the bent sheet, and nearest atoms are in Å from the defect's middle, with z along the normal. Moments are Hirshfeld's. A small v is a vacancy.", "notes": ["At the charge +2, r²SCAN+rVV10 didn't hold a further hole at the defect.", "In HSE06 the charge -1 is stable over less than 0.15 eV, which is within the method's error.", "In the screened hybrid the charge -2 is stable over less than 0.15 eV, which is within the method's error."], "host_values": {"lattice_constants_Å": {"HSE06": [3.771], "r²SCAN+rVV10": [3.755], "rev-vdW-DF2": [3.75]}, "bonds_in_HSE06_Å": {"Hf–Se": [2.68]}, "band_gap_eV": {"HSE06": 1.36, "screened hybrid": 2.06, "r²SCAN+rVV10": 0.95, "rev-vdW-DF2": 0.57, "r²SCAN+rVV10 with spin–orbit coupling": 0.78, "G₀W₀ from r²SCAN, on HSE06's structure": 2.03}, "valence_band_from_the_vacuum_eV": {"HSE06": -6.14, "screened hybrid": -6.49, "r²SCAN+rVV10": -5.9, "rev-vdW-DF2": -5.69, "r²SCAN+rVV10 with spin–orbit coupling": -5.71}, "static_screening_length_in_r²SCAN+rVV10_Å": 133.8, "formation_energy_eV_per_formula_unit": {"HSE06": -4.65, "r²SCAN+rVV10": -4.4, "rev-vdW-DF2": -3.82}}, "formation_energy_when_neutral_eV": {"from bcc Ta and hcp Hf": {"HSE06": 2.36, "r²SCAN+rVV10": 2.4, "rev-vdW-DF2": 2.11}, "on the two limits": "They are lower bounds, since a guest's own compounds with the host's elements may form first, which can raise them by several eV.", "Hf-rich, with Ta from bcc Ta": {"HSE06": 2.36, "r²SCAN+rVV10": 2.4, "rev-vdW-DF2": 2.11}, "Se-rich, with Ta from bcc Ta": {"HSE06": -2.29, "r²SCAN+rVV10": -2.0, "rev-vdW-DF2": -1.71}}, "charge_with_the_Fermi_level_at_mid_gap": {"HSE06": "+1 or 0", "screened hybrid": "+1 or 0", "r²SCAN+rVV10": "+1 or 0", "rev-vdW-DF2": "+1 or 0"}, "charges_stable_within_the_gap": {"HSE06": [1, 0, -1], "screened hybrid": [1, 0, -1, -2]}, "charge_transition_levels": [{"transition": "(+1/0)", "from_the_vacuum_eV": {"HSE06": -5.37, "screened hybrid": -5.4, "r²SCAN+rVV10": -5.36, "rev-vdW-DF2": -5.42, "r²SCAN+rVV10 with spin–orbit coupling": -5.35}, "above_the_valence_band_eV": {"HSE06": 0.77, "screened hybrid": 1.1, "r²SCAN+rVV10": 0.54, "rev-vdW-DF2": 0.28, "r²SCAN+rVV10 with spin–orbit coupling": 0.37}, "below_the_conduction_band_eV": {"HSE06": 0.59, "screened hybrid": 0.96, "r²SCAN+rVV10": 0.41, "rev-vdW-DF2": 0.29, "r²SCAN+rVV10 with spin–orbit coupling": 0.42}}, {"transition": "(0/-1)", "from_the_vacuum_eV": {"HSE06": -4.9, "screened hybrid": -4.93, "r²SCAN+rVV10": -4.96, "rev-vdW-DF2": -5.07, "r²SCAN+rVV10 with spin–orbit coupling": -4.94}, "above_the_valence_band_eV": {"HSE06": 1.24, "screened hybrid": 1.57, "r²SCAN+rVV10": 0.94, "rev-vdW-DF2": 0.62, "r²SCAN+rVV10 with spin–orbit coupling": 0.77}, "below_the_conduction_band_eV": {"HSE06": 0.12, "screened hybrid": 0.49, "r²SCAN+rVV10": 0.01, "rev-vdW-DF2": -0.05, "r²SCAN+rVV10 with spin–orbit coupling": 0.01}}, {"transition": "(-1/-2)", "caution": "Some of these results are doubtful; see the notes after them.", "from_the_vacuum_eV": {"HSE06": -4.49, "screened hybrid": -4.5, "r²SCAN+rVV10": -4.6, "rev-vdW-DF2": -4.75, "r²SCAN+rVV10 with spin–orbit coupling": -4.58}, "above_the_valence_band_eV": {"HSE06": 1.65, "screened hybrid": 1.99, "r²SCAN+rVV10": 1.3, "rev-vdW-DF2": 0.95, "r²SCAN+rVV10 with spin–orbit coupling": 1.13}, "below_the_conduction_band_eV": {"HSE06": -0.29, "screened hybrid": 0.07, "r²SCAN+rVV10": -0.34, "rev-vdW-DF2": -0.38, "r²SCAN+rVV10 with spin–orbit coupling": -0.35}, "notes_on_the_results": {"caution": ["The defect overlaps its images, so this value depends on the cell's size. In r²SCAN+rVV10 it moves by +0.14 eV from Γ to the zone's boundary."]}}], "agreement_of_the_methods": "HSE06, r²SCAN+rVV10 and rev-vdW-DF2 agree on the sign of the formation energy from the elements, and span 0.29 eV, or 12% of the largest. HSE06, screened hybrid, r²SCAN+rVV10 and rev-vdW-DF2 agree on its charge at mid-gap, though a level lies close to there. From the vacuum, the 4 functionals' (+1/0) levels span 0.06 eV, or 4% of HSE06's gap. From the vacuum, the 4 functionals' (0/-1) levels span 0.17 eV, or 12% of HSE06's gap. From the vacuum, the 4 functionals' (-1/-2) levels span 0.26 eV, or 19% of HSE06's gap.", "states": [{"charge": 1, "method": "HSE06", "net_spin_μB": 0, "structure": "One Ta lies on a site of Hf, with 6 Se at 2.58 (×2), 2.60 (×3) and 2.61 Å and 6 Hf at 3.78 (×3) and 3.80 (×3) Å.", "Bader_charges_e": ["Ta +2.06"], "one_electron_levels_in_the_gap_eV": {"HSE06": ["1.20: empty, 42% on Hf, 37% on Se, 21% on Ta", "1.24 (×2): empty, 43% on Hf, 37% on Se, 19% on Ta"], "r²SCAN+rVV10 with spin–orbit coupling": ["0.59 (×2): empty", "0.63 (×2): empty", "0.69 (×2): empty"]}, "charge_correction_eV": 0.44, "nearest_atoms": ["Ta 0.00 0.00 -0.02", "Se -0.02 -2.07 -1.54", "Se 1.80 -1.02 1.52", "Se -0.01 2.11 1.51", "Se -1.82 -1.02 1.52", "Se 1.80 1.06 -1.55", "Se -1.83 1.06 -1.54", "Hf 1.89 -3.27 0.00", "Hf -1.90 3.30 -0.01", "Hf 3.78 0.02 -0.01", "Hf -1.92 -3.26 0.01", "Hf -3.80 0.02 -0.01", "Hf 1.87 3.30 -0.01"]}, {"charge": 0, "method": "HSE06", "net_spin_μB": 1, "structure": "One Ta lies on a site of Hf, with 6 Se at 2.59 (×2) and 2.64 (×4) Å and 6 Hf at 3.67 (×2) and 3.77 (×4) Å.", "largest_moments_μB": ["Ta 0.58", "Hf 0.07", "Hf 0.07"], "Bader_charges_e": ["Ta +1.88"], "one_electron_levels_in_the_gap_eV": {"HSE06": ["0.54: up, filled, 42% on Ta, 37% on Se, 21% on Hf", "1.28 (×2): up, empty, 49% on Hf, 38% on Se, 13% on Ta"], "r²SCAN+rVV10 with spin–orbit coupling": ["0.42: filled", "0.68 (×2): empty", "0.72: empty"]}, "nearest_atoms": ["Ta 0.00 0.00 0.00", "Se 1.82 1.05 -1.51", "Se -1.83 -1.05 1.51", "Se 1.84 -1.05 1.58", "Se -1.84 1.05 -1.58", "Se 0.01 2.12 1.58", "Se -0.01 -2.12 -1.58", "Hf 1.84 -3.18 0.00", "Hf -1.84 3.19 0.00", "Hf -3.77 0.01 -0.04", "Hf 1.88 3.27 0.04", "Hf -1.88 -3.27 -0.04", "Hf 3.77 0.00 0.04"]}, {"charge": -1, "method": "HSE06", "net_spin_μB": 2, "structure": "One Ta lies on a site of Hf, with 6 Se at 2.64 (×4) and 2.68 (×2) Å and 6 Hf at 3.65 (×3), 3.67 and 3.75 (×2) Å.", "largest_moments_μB": ["Ta 0.97", "Hf 0.10", "Hf 0.10", "Hf 0.10", "Hf 0.10", "Se 0.07", "Se 0.06"], "Bader_charges_e": ["Ta +1.72"], "one_electron_levels_in_the_gap_eV": {"HSE06": ["0.73 (×2): up, filled, 38% on Ta, 36% on Se, 27% on Hf", "1.31: up, empty, 52% on Hf, 38% on Se, 10% on Ta"], "r²SCAN+rVV10 with spin–orbit coupling": ["0.47: filled", "0.52: filled", "0.69: empty"]}, "charge_correction_eV": 0.43, "nearest_atoms": ["Ta 0.00 0.00 0.00", "Se -0.03 -2.12 -1.56", "Se 0.02 2.13 1.56", "Se 1.83 1.09 -1.57", "Se -1.84 -1.07 1.57", "Se -1.85 1.07 -1.62", "Se 1.85 -1.06 1.63", "Hf 1.82 -3.16 0.03", "Hf 3.65 0.01 0.03", "Hf -1.83 3.18 -0.03", "Hf -3.66 0.00 -0.03", "Hf 1.87 3.26 0.00", "Hf -1.88 -3.24 0.01"]}, {"charge": -2, "method": "HSE06", "net_spin_μB": 3, "structure": "One Ta lies on a site of Hf, with 6 Se at 2.67 Å and 6 Hf at 3.65 Å.", "largest_moments_μB": ["Ta 1.21", "Hf 0.14", "Hf 0.13", "Hf 0.13", "Hf 0.13", "Hf 0.13", "Hf 0.13"], "Bader_charges_e": ["Ta +1.63"], "one_electron_levels_in_the_gap_eV": {"HSE06": ["0.87 (×3): up, filled, 36% on Se, 33% on Hf, 32% on Ta"], "r²SCAN+rVV10 with spin–orbit coupling": ["0.55 (×2): filled", "0.58: filled"]}, "charge_correction_eV": 1.75, "nearest_atoms": ["Ta 0.00 0.00 0.00", "Se 0.00 2.14 1.60", "Se 1.84 -1.06 1.61", "Se 0.00 -2.13 -1.61", "Se -1.85 -1.06 1.61", "Se 1.84 1.07 -1.61", "Se -1.85 1.07 -1.61", "Hf 1.82 -3.15 0.00", "Hf -1.83 -3.15 0.00", "Hf 3.64 0.01 0.00", "Hf -3.65 0.01 0.00", "Hf -1.83 3.16 -0.01", "Hf 1.82 3.16 0.00"]}], "run_times": ["r²SCAN+rVV10 single point in our DFT code (36 atoms): 17 s on 4 vCPUs (AMD EPYC).", "r²SCAN+rVV10 rough relaxations of the search, up to eight in turn, in our DFT code, 12 runs (36 atoms): 52 to 1,444 s each on 4 vCPUs (AMD EPYC, Intel Xeon).", "relaxations with a learned potential, and not DFT (36 atoms): 9 s on one shared H100.", "relaxations with the learned potential PET-MAD, and not DFT (36 atoms): 74 s on 16 vCPUs (AMD EPYC).", "r²SCAN+rVV10 single point in our DFT code, 6 runs (108 atoms): 53 to 238 s each on 16 vCPUs (AMD EPYC, Intel Xeon).", "r²SCAN+rVV10 relaxation in our DFT code, 9 runs (108 atoms): 158 to 784 s each on 16 vCPUs (AMD EPYC, Intel Xeon).", "HSE06 single point in our DFT code (108 atoms): 14 s on one H200.", "HSE06 relaxation in our DFT code, 4 runs (108 atoms): 14 to 34 s each on one H200.", "HSE06 search for a lower electronic state in our DFT code, 4 runs (108 atoms): 51 to 74 s each on one H200.", "r²SCAN+rVV10 search for a lower electronic state in our DFT code, 5 runs (108 atoms): 333 to 2,231 s each on 16 vCPUs (Intel Xeon).", "screened hybrid single point in our DFT code (108 atoms): 35 s on one H200.", "screened hybrid single point with a search for a lower electronic state in our DFT code, 4 runs (108 atoms): 57 to 188 s each on one H200.", "rev-vdW-DF2 single point in our DFT code (108 atoms): 38 s on 16 vCPUs (AMD EPYC).", "rev-vdW-DF2 relaxation with a search for a lower electronic state in our DFT code, 4 runs (108 atoms): 110 to 812 s each on 16 vCPUs (AMD EPYC, Intel Xeon).", "r²SCAN+rVV10 spin–orbit single point in our DFT code (108 atoms): 21 s on one H100.", "r²SCAN+rVV10 spin–orbit single point with a search for a lower electronic state in our DFT code, 3 runs (108 atoms): 25 to 52 s each on one H200.", "r²SCAN+rVV10 spin–orbit single point with a search for a lower electronic state in our DFT code (108 atoms): 66 s on one H100."]}